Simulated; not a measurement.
{"formula": "NbVCo2", "space_group": "P4/mmm", "property": "magnetic ground state among collinear orders", "method": {"name": "r²SCAN", "program": "dft", "known_error": "On metals of V to Ni other than oxides and halides in our tests, it told rightly whether a magnet has a net moment or is an antiferromagnet in 82 of 96, made strong magnets' net moments 14% too large on average, and gave moments to 13 of 22 that have no magnetic order. Its competing phases and elements may have used any of our builds. Put on one zero, their energies agreed within 0.13 meV per atom in nine of ten, but about one magnetic run in fifty ended in another state."}, "notes": ["The moments are spins alone, and a site's is that within a sphere whose radius is about 0.4 of its atom's shortest bond.", "The polarisation is averaged over about 0.1 eV.", "Moments that are too large can reverse the polarisation's sign, as they do in iron.", "r²SCAN puts the magnetic metals Cr, Fe and Co too low in energy beside many of their compounds, so one that has been made can seem unstable, most of all where that element is among its competing phases.", "In our tests r²SCAN made most magnetic metals' net moments too large, a few by over half. A weak moment can be several times too large, and even a large one may not be real."], "caution": "Some of these results are doubtful; see the notes after them.", "structure": {"cell": {"a": 2.978, "c": 6.021}, "sites": [["Nb", "1a", 0, 0, 0], ["V", "1b", 0, 0, 0.5], ["Co", "2h", 0.5, 0.5, 0.2682]], "relaxed_in": "r²SCAN", "starting_structure": "a calculated one from the Alexandria database"}, "values": {"magnetic_order": "ferromagnetic", "kind_of_order_is_decided_in_this_method": false, "net_moment_μB_per_formula_unit": 3.86, "magnetisation_T": 0.84, "site_moments_μB": {"Nb": 0.2, "V": 0.52, "Co": 1.63}, "spin_polarisation_at_fermi_level_percent": 45, "list_of_orders": [{"order": "parallel spins", "energy_meV_per_magnetic_atom": 0}, {"order": "spins opposed in none of the Co–Co pairs at 2.79 Å, none at 2.98 Å and all at 3.23 Å", "energy_meV_per_magnetic_atom": 27}, {"order": "spins opposed in none of the Co–Co pairs at 2.79 Å, 1/4 at 2.98 Å and none at 3.23 Å (0.7 μB on only half of the V)", "energy_meV_per_magnetic_atom": 28}, {"order": "spins opposed in all of the Co–Co pairs at 2.79 Å, none at 2.98 Å and none at 3.23 Å (no moment on V)", "energy_meV_per_magnetic_atom": 29}]}, "ground_state": {"method": "r²SCAN", "program": "dft", "energy_above_hull_meV_per_atom": 26}, "notes_on_the_results": {"notes": ["By their coarse meshes of k-points, the list's energies can be several meV off.", "The magnetic order is undecided, since the lowest states are too close to rank with confidence. One of them has opposed spins and no net moment, and the values are for another.", "This is the lowest state found from 20 collinear starts. The list's distances and energies, per V or Co atom, are from rougher runs with fewer k-points, on the structure relaxed from parallel spins. With the two compared states relaxed and with the full k-points, the best other state (spins opposed in all of the pairs at 2.79 Å, none at 2.98 Å and all at 3.23 Å) lies 3.9 meV per V or Co atom higher. The list leaves out further states, from +32 up.", "The best other state, which lay at +51 meV per V or Co atom in the rougher runs, has relaxed into a structure that differs from the ground state's by a strain of up to 6.3% and shifts of up to 0.13 Å. A start with parallel spins that is relaxed from there reaches no clearly lower form."]}}